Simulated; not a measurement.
{"formula": "Y2PdPt4Ga3", "space_group": "P-4m2", "property": "orbital make-up of the electronic states", "method": {"name": "r²SCAN, with Löwdin's projections of the states", "program": "our DFT code", "known_error": "In our tests on 61 crystals, our DFT code and VASP agreed within 0.05 eV on a centre and 1 point on a share nine times in ten, but another choice of orbitals often changes a share by 10 to 60% of itself, and typically moves a centre by 0.1 eV, or by 0.3 for an early metal's d and 0.7 for a metal's p."}, "notes": ["Our DFT code projects the states on free atoms' orbitals, made orthogonal by Löwdin's method, and our own script averages over energy, so counts and shares are approximate.", "A shell's centre is the mean energy of the middle 80% of its filled states, over all its element's atoms, and its marks are the means around their 10% and 90% points. Its count includes its share of the bonds, so a formally empty shell has one too.", "Energies are from the Fermi level, and states are counted down to −12 eV, or −17 for Y 4d, Ga 4s and Ga 4p. A shell may have gaps between its marks, so its centre is a mean and needn't be a level. Weight in a distant band can pull a mark far out, and the centre too.", "Densities of states are of both spins, and are converged to about 5%, except beside narrow peaks and in dips. Those at the Fermi level are averaged over about 0.1 eV, so beside a steep edge they take in its tail.", "The rest of the states lies in shells that aren't named, such as most elements' outer s, or in no orbital, as between the atoms. Most metals' empty p shells aren't projected on, so their neighbours' counts and shares take in part of that weight.", "The d shell of Y is wide enough to take in part of the neighbours' states, so its weight in the filled states and at the Fermi level can be too high.", "These states are calculated without spin–orbit coupling, which would split Pt 5d."], "values": {"filled_shells": {"Y 4d": {"electrons_per_atom": 1.9, "centre_eV": -2.98, "lower_mark_eV": -6.7, "upper_mark_eV": -0.4}, "Pd 4d": {"electrons_per_atom": 9.3, "centre_eV": -2.97, "lower_mark_eV": -4.9, "upper_mark_eV": -1.3}, "Pt 5d": {"electrons_per_atom": 9.0, "centre_eV": -3.7, "lower_mark_eV": -5.5, "upper_mark_eV": -1.9}, "Ga 4s": {"electrons_per_atom": 1.2, "centre_eV": -7.15, "lower_mark_eV": -9.1, "upper_mark_eV": -1.6}, "Ga 4p": {"electrons_per_atom": 2.3, "centre_eV": -3.69, "lower_mark_eV": -6.3, "upper_mark_eV": -0.6}}, "states_at_the_fermi_level_per_eV_per_atom": 0.37, "mean_states_per_eV_per_atom_in_ranges_from_the_fermi_level": {"−1.5 to 0 eV": 0.42, "−0.3 to 0 eV": 0.44, "0 to 0.3 eV": 0.39, "0 to 1.5 eV": 0.5}, "shares_at_the_fermi_level_percent": {"Ga 4p": 28, "Y 4d": 27, "Pt 5d": 20, "Pd 4d": 7, "Ga 4s": 5, "the rest": 13}, "states_at_the_fermi_level_per_eV_per_atom_of_its_element": {"Y 4d": 0.5, "Pd 4d": 0.26, "Pt 5d": 0.19, "Ga 4s": 0.06, "Ga 4p": 0.35}}, "structure": {"cell": {"a": 4.006, "c": 11.41}, "sites": [["Y", "2g", 0, 0.5, 0.2447], ["Pd", "1a", 0, 0, 0], ["Pt", "1c", 0.5, 0.5, 0.5], ["Pt", "1d", 0, 0, 0.5], ["Pt", "2g", 0, 0.5, 0.8437], ["Ga", "1b", 0.5, 0.5, 0], ["Ga", "2g", 0, 0.5, 0.6309]], "relaxed_in": "r²SCAN", "starting_structure": "a calculated one from the Alexandria database"}, "ground_state": {"method": "r²SCAN", "program": "our DFT code", "energy_above_hull_meV_per_atom": 71, "magnetic_order": "none"}, "notes_on_the_results": {"notes": ["Within 1.5 eV of the Fermi level the density of states, per eV and atom and averaged over about 0.1 eV, is highest (0.80) at the lower end of that range. Within 1.5 eV of the Fermi level it is lowest (0.34) at −0.70 eV."]}, "run_times": {"this_property": ["Our DFT code, r²SCAN single point with density of states (10 atoms, 243 k-points, 1,536-point k-mesh for the density of states): 82 s on 16 vCPUs (Intel Xeon)."]}}